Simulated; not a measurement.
{"formula": "Rh2SbO6", "space_group": "P4_2/mnm", "property": "Bader charges", "method": {"name": "r²SCAN, with Bader's analysis of the density", "program": "our DFT code", "known_error": "In our tests on over 100 crystals, our DFT code's and VASP's mean charges of an element differed by 0.01 e in the median, and by about 0.3 e at most, in perchlorates, where our DFT code's match a calculation with all the electrons."}, "notes": ["A Bader charge is not an oxidation state: in a salt it's usually smaller, and in an alloy it also counts how the atoms share the space.", "Our own script averages the atoms' charges, and gives any maximum of the density on a bond between two like atoms of a non-metal or metalloid to those atoms.", "Electrons between the atoms, as in an electride, count as an atom's unless the density has a maximum there.", "The values leave out spin–orbit coupling.", "The remaining notes are on the crystal's structure and ground state.", "Without a U, r²SCAN can turn an insulating oxide or halide with moments into a metal.", "r²SCAN can give a metal moments that are too large, or that the real one lacks, and can choose the wrong order."], "structure": {"cell": {"a": 4.571, "c": 9.368}, "sites": [["Rh", "4e", 0, 0, 0.3322], ["Sb", "2a", 0, 0, 0], ["O", "4f", 0.3071, 0.3071, 0], ["O", "8j", 0.3063, 0.3063, 0.3341]], "relaxed_in": "r²SCAN", "starting_structure": "a calculated one from the Alexandria database"}, "values": {"mean_charges_e": {"Rh": 1.62, "Sb": 3.05, "O": -1.05}, "mean_basin_volumes_Å3": {"Rh": 11.2, "Sb": 9.2, "O": 11.1}}, "ground_state": {"method": "r²SCAN", "program": "our DFT code", "energy_above_hull_meV_per_atom": 6, "magnetic_order": "ferromagnetic"}, "run_times": {"this_property": ["Our DFT code, r²SCAN single point with Bader charges (18 atoms, 512 k-points, spin-polarised): 30 s on 16 vCPUs (AMD EPYC)."]}}